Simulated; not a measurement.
{"formula": "CaB3O3(OH)5·4H2O", "space_group": "P2_1/c", "property": "relaxed structure and ground state", "method": {"name": "PBE+D3", "program": "dft", "in_general": "The crystal is relaxed with density functional theory in a plane-wave PAW code, using PBE+D3, with spin. That is PBE, a GGA functional, with the D3(BJ) correction for dispersion forces. DFT starts from a learned potential's guess (PET-MAD or PET-OMat) where that lies near the starting structure, and from the starting structure too where the guess goes far. A few collinear magnetic orders are tried wherever a moment survives, and the relaxation keeps the starting symmetry unless such an order lowers it. All this is at 0 K, for perfectly ordered crystals, without zero-point energy, spin–orbit coupling or a Hubbard U."}, "values": {"volume_Å3_per_atom": 8.24, "density_g_per_cm3": 1.93, "formation_energy_eV_per_atom": -1.6, "band_gap_eV": 5.33, "least_direct_gap_eV": 5.33, "magnetic_order": "none"}, "structure": {"cell": {"a": 8.245, "b": 12.05, "c": 10.554, "beta": 114.23}, "sites": [["Ca", "4e", 0.168, 0.1293, 0.0359], ["H", "4e", 0.0245, 0.707, 0.7825], ["H", "4e", 0.1737, 0.7332, 0.0123], ["H", "4e", 0.2279, -0.0314, 0.4524], ["H", "4e", 0.1779, 0.1225, 0.5851], ["H", "4e", 0.3064, 0.0905, 0.3285], ["H", "4e", 0.3262, 0.608, 0.6391], ["H", "4e", 0.3342, 0.6099, 0.8318], ["H", "4e", 0.3689, 0.1656, 0.6032], ["H", "4e", 0.2885, 0.1178, 0.8275], ["H", "4e", 0.3549, 0.7384, 0.8144], ["H", "4e", 0.3634, 0.2184, 0.336], ["H", "4e", 0.4235, 0.6209, 0.1588], ["H", "4e", 0.5102, 0.6104, 0.5649], ["B", "4e", 0.0196, 0.5373, 0.7564], ["B", "4e", 0.1736, 0.6104, 0.4239], ["B", "4e", 0.2165, 0.572, 0.2069], ["O", "4e", -0.0048, 0.6526, 0.7068], ["O", "4e", 0.0256, 0.5311, 0.3682], ["O", "4e", 0.0998, 0.015, 0.6713], ["O", "4e", 0.0922, 0.7138, 0.4466], ["O", "4e", 0.2067, 0.5159, 0.8549], ["O", "4e", 0.2388, 0.1804, 0.5553], ["O", "4e", 0.2586, 0.632, 0.3259], ["O", "4e", 0.2951, 0.5969, 0.1159], ["O", "4e", 0.3115, 0.5646, 0.555], ["O", "4e", 0.3631, 0.1471, 0.2884], ["O", "4e", 0.3739, 0.1492, 0.9149], ["O", "4e", 0.4063, 0.6658, 0.806]], "relaxed_in": "PBE+D3", "starting_structure": "one from the Crystallography Open Database (Clark, Acta Crystallographica, 1959, doi:10.1107/S0365110X59000457), to which we added H by geometry", "before_relaxation": {"space_group": "P2_1/c", "cell": {"a": 8.405, "b": 12.06, "c": 10.63, "beta": 114}, "sites": [["Ca", "4e", 0.16, 0.129, 0.022], ["H", "4e", 0.0565, 0.7186, 0.7778], ["H", "4e", 0.154, 0.7328, 0.0218], ["H", "4e", 0.2016, 0.0012, 0.4505], ["H", "4e", 0.2063, 0.1214, 0.6147], ["H", "4e", 0.2621, 0.113, 0.2819], ["H", "4e", 0.3215, 0.5918, 0.6401], ["H", "4e", 0.3351, 0.6268, 0.8426], ["H", "4e", 0.3404, 0.1774, 0.5594], ["H", "4e", 0.3449, 0.0835, 0.882], ["H", "4e", 0.3817, 0.7485, 0.8033], ["H", "4e", 0.3879, 0.2204, 0.3163], ["H", "4e", 0.4121, 0.5927, 0.134], ["H", "4e", 0.4874, 0.6446, 0.5036], ["B", "4e", 0.024, 0.533, 0.768], ["B", "4e", 0.165, 0.608, 0.427], ["B", "4e", 0.211, 0.578, 0.206], ["O", "4e", 0.01, 0.652, 0.72], ["O", "4e", 0.018, 0.532, 0.361], ["O", "4e", 0.081, 0.01, 0.664], ["O", "4e", 0.088, 0.708, 0.457], ["O", "4e", 0.213, 0.514, 0.863], ["O", "4e", 0.216, 0.166, 0.54], ["O", "4e", 0.248, 0.631, 0.326], ["O", "4e", 0.29, 0.601, 0.123], ["O", "4e", 0.296, 0.56, 0.548], ["O", "4e", 0.356, 0.15, 0.264], ["O", "4e", 0.385, 0.149, 0.943], ["O", "4e", 0.414, 0.669, 0.812]]}}, "notes_on_the_results": {"notes": ["Relaxed CaB₃O₃(OH)₅·4H₂O: space group P2_1/c, 116 atoms in the primitive cell, 8.24 Å³ per atom, 1.93 g/cm³", "Neighbours: Ca has 8 O at 2.35 to 2.59 Å. H1, H2, H3, H4, H6, H10 and H11 have 1 O at 0.98 to 0.99 Å, and face 1 O at 1.75 to 2.00 Å (O–H···O 162 to 179°). H5, H7, H8, H12 and H13 have 1 O at 1.00 to 1.01 Å, and face 1 O at 1.61 to 1.70 Å (O–H···O 165 to 173°). H9 has 1 O at 0.98 Å, and faces 1 O at 2.14 Å (O–H···O 165°). B1 and B2 have 4 O at 1.46 to 1.50 Å. B3 has 3 O (1 at 1.36, 1 at 1.37 and 1 at 1.39 Å). O1, O4 and O9 have 1 H at 0.98 to 0.99 Å, 1 B at 1.47 to 1.49 Å and 1 Ca at 2.37 to 2.59 Å. O2 has 2 B at 1.46 and 1.47 Å (126° apart) and 2 Ca at 2.51 and 2.56 Å. O3 and O7 have 2 B at 1.36 to 1.50 Å (122° apart). O5 and O8 have 1 H at 0.99 to 1.01 Å and 1 B at 1.39 to 1.49 Å. O6, O10 and O11 have 2 H at 0.98 to 1.01 Å (106 to 107° apart) and 1 Ca at 2.35 to 2.52 Å. O12 has 2 H at 0.99 and 1.01 Å (104° apart).", "The strongest bonds, judged by their lengths, form separate Ca₂H₂₂B₆O₂₂ and H₂O groups, and the shortest contact between those is H–O at 1.63 Å. Between atoms other than H it is O–O at 2.63 Å.", "DFT ends in this structure both from the starting structure and from a learned potential's guess.", "Formation energy: −1.600 eV per atom, from fcc Ca (space group Fm-3m), H₂ molecules, α-rhombohedral B (space group R-3m) and O₂ molecules.", "Magnetism: no moments survive from a start with parallel spins.", "Band gap (PBE+D3): 5.33 eV, direct, at Γ."]}, "run_times": {"this_calculation": ["The learned potential PET-MAD, first guess at the structure, which DFT may not use (116 atoms): 77 s on 4 vCPUs (AMD EPYC).", "PBE+D3 single point, 2 runs (116 atoms, 12 k-points, spin-polarised): 32 to 60 s each on 16 vCPUs (Intel Xeon).", "PBE+D3 relaxation, 4 runs (116 atoms): from 13 s (6 k-points, 5 steps) to 88 s (48 k-points, 2 steps) on 16 vCPUs, summing to 2.6 min.", "PBE+D3 single point with band energies, 2 runs (116 atoms, 12 k-points): 40 s (bands at 55 k-points) and 67 s (bands at 20 k-points) on 16 vCPUs (AMD EPYC).", "s-dftd3, D3 dispersion energies at several volumes (116 atoms): 1 s on 4 vCPUs (AMD EPYC).", "Together these used 99 vCPU-minutes."]}}